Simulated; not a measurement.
{"material": "amorphous B₀.₆Zn₀.₄O₁.₃ on 4H-SiC", "family": "amorphous insulators on GaN and silicon carbide", "design": {"channel": "4H-SiC", "host": "B", "guest": "Zn", "share": 0.4, "nitrogen": 0}, "what": "one cell of amorphous B₀.₆Zn₀.₄O₁.₃", "formula": "Zn24B36O78", "method": "Quenched from the melt with the learned potential PET-MAD, which also gave the vibrations, and relaxed with its cell in r²SCAN (our DFT code). The gap with vibrations is from one snapshot, so its difference from the gap at rest is noisy. A gap is at Γ. It passes over one filled level for every 20 anions, and up to as many empty ones that are spread over fewer than ten atoms. The optical permittivity is from r²SCAN in VASP.", "check_against_measurements": {"summary": "Barriers for holes were compared with 18 photoemission values from three groups, mostly of simple oxides on GaN. A change of insulator within one group's values was 0.63 eV off, against 1.03 eV for predicting no change, but among the metal oxides alone it was hardly better than predicting no change. Barriers for electrons failed the same check (1.6 eV off, no better than no change), and oxynitrides, the interface's own dipole and the other properties are unchecked.", "properties": {"barrier for holes": {"bar": "missed, with an error in a change of 0.63 eV, where 0.5 was allowed and predicting no change gives 1.03", "least_change_taken_as_resolved": "0.65 eV"}}, "failed": {"barrier for electrons": "an error in a change of 1.63 eV, against a bar of 0.50 and 1.60 for predicting no change"}}, "known_limit": "Against 12 measured cases on GaN and SiC, ten of this method's conduction edges were within about 0.8 eV, as often high as low. MgO's was about 3 eV too low, and that of an oxide of Al and Ti 1.5 eV too high. So a change in the barrier for electrons between insulators was no better than predicting none.", "caveats": ["By our own rule, a cell is partly crystallised if its cations' strongest Bragg peak is over half a perfect crystal's. Glassy ones have 0.15 to 0.4 of it, and some lie between.", "The hybrid's gaps of these glasses can miss those of real films by about 2 eV either way. Silica's is 9.9 eV against a measured 8.9 (Afanas'ev and Stesmans, 2000), and MgO's barriers on GaN are 2.3 eV for holes and 0.1 for electrons, against a measured 1.2 and 2.8 (Supardan and colleagues, 2019)."], "quench_ps": 15.6, "partly_crystallised": false, "density_g_cm3": 3.248, "optical_permittivity_zz": 2.605, "gap_ev": {"r2scan": 3.784, "hse06": 5.1, "dielectric_dependent_pbe0": 7.239, "dielectric_dependent_pbe0_with_vibrations": 6.739}, "cations": {"B": {"anions_around": 3.056, "median_bond_angstrom": 1.372}, "Zn": {"anions_around": 4.167, "median_bond_angstrom": 1.982}}, "largest_force_left_ev_angstrom": 0.02, "structure_from_learned_potential": {"lattice_angstrom": [[11.792, 0.0, 0.0], [0.0, 11.792, 0.0], [0.0, 0.0, 11.792]], "sites_fractional": [["O", 0.7703, 0.3522, 0.2229], ["B", 0.2152, 0.7216, 0.9435], ["O", 0.7032, 0.6697, 0.9411], ["O", 0.8356, 0.6692, 0.5153], ["B", 0.261, 0.114, 0.2292], ["O", 0.0388, 0.1445, 0.888], ["B", 0.5028, 0.4787, 0.3727], ["B", 0.8691, 0.2992, 0.2466], ["Zn", 0.1012, 0.5384, 0.2973], ["O", 0.893, 0.3789, 0.7634], ["Zn", 0.0448, 0.187, 0.2406], ["O", 0.3384, 0.2484, 0.9608], ["O", 0.7027, 0.3316, 0.9717], ["O", 0.5584, 0.6894, 0.5603], ["Zn", 0.3881, 0.68, 0.7656], ["O", 0.8167, 0.565, 0.7446], ["B", 0.2964, 0.5351, 0.3658], ["Zn", 0.2679, 0.769, 0.4114], ["Zn", 0.6703, 0.6537, 0.4452], ["O", 0.0034, 0.9439, 0.286], ["B", 0.0727, 0.8013, 0.5353], ["O", 0.9781, 0.3426, 0.2249], ["B", 0.3848, 0.3541, 0.955], ["O", 0.1461, 0.3651, 0.8649], ["Zn", 0.0982, 0.0129, 0.4142], ["O", 0.1611, 0.0046, 0.8178], ["O", 0.2876, 0.0085, 0.1834], ["O", 0.3041, 0.666, 0.8988], ["B", 0.1984, 0.3105, 0.7774], ["O", 0.9592, 0.8303, 0.529], ["O", 0.5977, 0.5036, 0.4337], ["O", 0.9956, 0.5557, 0.5723], ["B", 0.6766, 0.3539, 0.586], ["Zn", 0.4399, 0.1471, 0.0738], ["O", 0.4294, 0.8078, 0.4508], ["B", 0.8916, 0.2643, 0.7202], ["O", 0.5465, 0.7983, 0.2822], ["B", 0.5321, 0.0591, 0.2905], ["B", 0.8251, 0.4574, 0.7063], ["O", 0.0056, 0.5383, 0.1672], ["B", 0.6386, 0.7515, 0.2348], ["Zn", 0.8449, 0.9622, 0.2611], ["O", 0.4051, 0.5396, 0.4083], ["B", 0.3983, 0.0713, 0.6672], ["B", 0.8228, 0.0167, 0.0325], ["B", 0.9307, 0.6007, 0.4872], ["O", 0.1612, 0.5324, 0.6776], ["O", 0.6732, 0.7891, 0.7841], ["O", 0.1638, 0.8464, 0.2112], ["O", 0.1772, 0.1241, 0.3084], ["O", 0.4119, 0.0416, 0.7793], ["B", 0.6124, 0.3566, 0.0403], ["O", 0.5382, 0.0477, 0.1772], ["O", 0.3465, 0.8419, 0.2798], ["O", 0.9363, 0.0388, 0.0338], ["B", 0.6351, 0.7054, 0.8526], ["O", 0.4533, 0.3895, 0.8688], ["B", 0.9845, 0.1457, 0.5758], ["Zn", 0.6148, 0.2906, 0.253], ["B", 0.093, 0.6019, 0.6163], ["B", 0.265, 0.9026, 0.2227], ["B", 0.0466, 0.8554, 0.2217], ["O", 0.6825, 0.2634, 0.515], ["Zn", 0.2215, 0.5182, 0.0311], ["O", 0.1948, 0.1942, 0.7654], ["O", 0.5618, 0.1674, 0.8228], ["O", 0.9764, 0.7748, 0.1773], ["O", 0.0828, 0.1158, 0.5317], ["O", 0.5355, 0.6482, 0.8385], ["O", 0.1158, 0.7147, 0.6013], ["O", 0.1773, 0.8314, 0.9193], ["O", 0.6442, 0.7443, 0.1171], ["B", 0.3386, 0.886, 0.6632], ["Zn", 0.7864, 0.4495, 0.0711], ["O", 0.1314, 0.3991, 0.0985], ["O", 0.8074, 0.6186, 0.0981], ["O", 0.8731, 0.7477, 0.8063], ["Zn", 0.1851, 0.2698, 0.0153], ["O", 0.5766, 0.3846, 0.6398], ["B", 0.2678, 0.4841, 0.6822], ["O", 0.2545, 0.4568, 0.2927], ["O", 0.7565, 0.8476, 0.5114], ["O", 0.7724, 0.4201, 0.6097], ["O", 0.495, 0.399, 0.2924], ["O", 0.5635, 0.1598, 0.3424], ["O", 0.8775, 0.1915, 0.2945], ["O", 0.4872, 0.9776, 0.3609], ["O", 0.9583, 0.5909, 0.8916], ["O", 0.802, 0.2002, 0.7484], ["O", 0.6051, 0.4722, 0.0661], ["O", 0.981, 0.2363, 0.655], ["B", 0.8527, 0.7869, 0.5216], ["O", 0.2629, 0.8503, 0.7419], ["Zn", 0.9916, 0.6593, 0.0461], ["O", 0.3633, 0.5466, 0.6637], ["B", 0.7193, 0.9571, 0.4822], ["B", 0.4922, 0.0812, 0.8555], ["Zn", 0.3596, 0.3637, 0.2022], ["O", 0.1559, 0.6631, 0.025], ["O", 0.5465, 0.2783, 0.095], ["O", 0.7463, 0.0025, 0.3798], ["B", 0.4617, 0.8625, 0.3376], ["O", 0.8196, 0.927, 0.7509], ["O", 0.8823, 0.0967, 0.5473], ["O", 0.9369, 0.397, 0.0338], ["O", 0.7453, 0.0577, 0.9596], ["O", 0.3458, 0.9853, 0.6054], ["Zn", 0.5558, 0.1452, 0.507], ["B", 0.8811, 0.6336, 0.8174], ["O", 0.4924, 0.0324, 0.9603], ["B", 0.7177, 0.678, 0.0549], ["O", 0.3224, 0.2023, 0.1864], ["Zn", 0.4822, 0.2879, 0.7366], ["O", 0.1482, 0.8619, 0.4734], ["B", 0.7878, 0.8251, 0.7792], ["B", 0.4763, 0.7668, 0.5479], ["B", 0.0183, 0.1117, 0.9995], ["O", 0.9562, 0.587, 0.3782], ["O", 0.4383, 0.1678, 0.6195], ["O", 0.2729, 0.3689, 0.7058], ["Zn", 0.79, 0.166, 0.4318], ["B", 0.1317, 0.1153, 0.8227], ["Zn", 0.5098, 0.526, 0.5872], ["O", 0.7777, 0.949, 0.117], ["B", 0.2002, 0.8982, 0.8282], ["O", 0.3628, 0.4362, 0.0408], ["Zn", 0.7113, 0.1979, 0.8863], ["Zn", 0.8752, 0.6526, 0.2474], ["Zn", 0.6211, 0.9864, 0.0538], ["O", 0.6554, 0.0166, 0.5581], ["B", 0.013, 0.4209, 0.125], ["Zn", 0.7781, 0.0544, 0.673], ["O", 0.0865, 0.1566, 0.0803], ["Zn", 0.9979, 0.4295, 0.8873], ["Zn", 0.5129, 0.5284, 0.946], ["O", 0.2188, 0.6171, 0.3965], ["O", 0.7242, 0.7083, 0.3015], ["O", 0.4172, 0.7981, 0.6465]]}, "structure_after_r2scan": {"lattice_angstrom": [[11.703, -0.107, 0.08], [-0.107, 11.405, -0.053], [0.08, -0.053, 12.284]], "sites_fractional": [["O", 0.7722, 0.3544, 0.2148], ["B", 0.201, 0.7206, 0.9396], ["O", 0.693, 0.6799, 0.9502], ["O", 0.8333, 0.6637, 0.5059], ["B", 0.2635, 0.1165, 0.2302], ["O", 0.0533, 0.1143, 0.8908], ["B", 0.4934, 0.4693, 0.3694], ["B", 0.8696, 0.298, 0.2371], ["Zn", 0.0957, 0.5372, 0.2936], ["O", 0.895, 0.3895, 0.7655], ["Zn", 0.0428, 0.1732, 0.2289], ["O", 0.3365, 0.2455, 0.962], ["O", 0.7127, 0.3258, 0.9688], ["O", 0.5656, 0.679, 0.5512], ["Zn", 0.3811, 0.6722, 0.773], ["O", 0.8322, 0.5847, 0.7439], ["B", 0.2872, 0.5298, 0.3704], ["Zn", 0.2658, 0.7678, 0.4264], ["Zn", 0.6702, 0.6369, 0.4368], ["O", 0.0034, 0.9621, 0.2871], ["B", 0.0669, 0.8104, 0.5343], ["O", 0.9807, 0.3355, 0.2081], ["B", 0.3855, 0.3536, 0.9538], ["O", 0.1397, 0.3559, 0.8629], ["Zn", 0.1016, 0.0264, 0.4154], ["O", 0.1572, 0.9858, 0.7748], ["O", 0.2919, 0.0045, 0.1945], ["O", 0.2738, 0.6437, 0.8907], ["B", 0.1918, 0.3048, 0.775], ["O", 0.9533, 0.8354, 0.5228], ["O", 0.5877, 0.4841, 0.4321], ["O", 0.9985, 0.5535, 0.5555], ["B", 0.6842, 0.3614, 0.5931], ["Zn", 0.4368, 0.1448, 0.0751], ["O", 0.4318, 0.803, 0.4564], ["B", 0.894, 0.2719, 0.7215], ["O", 0.5443, 0.7912, 0.2893], ["B", 0.5315, 0.0627, 0.2951], ["B", 0.8337, 0.472, 0.7081], ["O", 0.0051, 0.5409, 0.165], ["B", 0.6341, 0.7434, 0.2384], ["Zn", 0.8423, 0.975, 0.2635], ["O", 0.3948, 0.5229, 0.4142], ["B", 0.4079, 0.0703, 0.6806], ["B", 0.8276, 0.002, 0.0359], ["B", 0.929, 0.5947, 0.4767], ["O", 0.1537, 0.537, 0.6712], ["O", 0.666, 0.8019, 0.7988], ["O", 0.1599, 0.8439, 0.23], ["O", 0.1783, 0.1328, 0.3053], ["O", 0.4136, 0.0415, 0.79], ["B", 0.6217, 0.3505, 0.0353], ["O", 0.5381, 0.05, 0.1857], ["O", 0.3436, 0.8358, 0.2939], ["O", 0.9441, 0.0103, 0.0295], ["B", 0.6252, 0.7183, 0.8672], ["O", 0.4559, 0.3895, 0.8705], ["B", 0.9885, 0.16, 0.5735], ["Zn", 0.6111, 0.2942, 0.2444], ["B", 0.0885, 0.6056, 0.6084], ["B", 0.2647, 0.898, 0.2374], ["B", 0.0432, 0.8632, 0.2323], ["O", 0.6886, 0.2701, 0.5218], ["Zn", 0.2245, 0.5287, 0.0217], ["O", 0.1927, 0.1849, 0.7606], ["O", 0.5728, 0.1613, 0.8323], ["O", 0.969, 0.7831, 0.1892], ["O", 0.0875, 0.1352, 0.5271], ["O", 0.5211, 0.6622, 0.858], ["O", 0.1067, 0.7246, 0.6026], ["O", 0.1685, 0.83, 0.9032], ["O", 0.638, 0.7426, 0.1252], ["B", 0.3554, 0.8758, 0.6673], ["Zn", 0.7921, 0.4522, 0.0662], ["O", 0.1366, 0.4043, 0.0899], ["O", 0.8098, 0.629, 0.0928], ["O", 0.8657, 0.7665, 0.8318], ["Zn", 0.1778, 0.2679, 0.0051], ["O", 0.5845, 0.3907, 0.6482], ["B", 0.2588, 0.4852, 0.6786], ["O", 0.247, 0.4605, 0.2883], ["O", 0.7505, 0.8453, 0.502], ["O", 0.7805, 0.4323, 0.6156], ["O", 0.4895, 0.4077, 0.276], ["O", 0.5617, 0.1684, 0.346], ["O", 0.8745, 0.1907, 0.2905], ["O", 0.4877, 0.9779, 0.3639], ["O", 0.9642, 0.6055, 0.8953], ["O", 0.8047, 0.2024, 0.7487], ["O", 0.6138, 0.4703, 0.06], ["O", 0.985, 0.2458, 0.6582], ["B", 0.8472, 0.7858, 0.5144], ["O", 0.2816, 0.8313, 0.7449], ["Zn", 0.9884, 0.6706, 0.0526], ["O", 0.3585, 0.5473, 0.6613], ["B", 0.7147, 0.9584, 0.4781], ["B", 0.4959, 0.0774, 0.8646], ["Zn", 0.3502, 0.3739, 0.1918], ["O", 0.1543, 0.6819, 0.0355], ["O", 0.5564, 0.2702, 0.0905], ["O", 0.7444, 0.0083, 0.3818], ["B", 0.4609, 0.8579, 0.3445], ["O", 0.8169, 0.9276, 0.7305], ["O", 0.8851, 0.111, 0.543], ["O", 0.9424, 0.4014, 0.0277], ["O", 0.7531, 0.041, 0.9617], ["O", 0.358, 0.9813, 0.6185], ["Zn", 0.5549, 0.1518, 0.507], ["B", 0.8875, 0.651, 0.8261], ["O", 0.4926, 0.0287, 0.9664], ["B", 0.7139, 0.6841, 0.0585], ["O", 0.3245, 0.2051, 0.1826], ["Zn", 0.5016, 0.2872, 0.7483], ["O", 0.146, 0.8712, 0.4749], ["B", 0.7823, 0.8358, 0.785], ["B", 0.4847, 0.7601, 0.5463], ["B", 0.0282, 0.0867, 0.9978], ["O", 0.9489, 0.5755, 0.3711], ["O", 0.4521, 0.1684, 0.6342], ["O", 0.261, 0.3687, 0.7048], ["Zn", 0.7925, 0.1759, 0.4302], ["B", 0.1334, 0.0964, 0.8102], ["Zn", 0.5013, 0.5168, 0.581], ["O", 0.776, 0.9523, 0.1262], ["B", 0.1997, 0.8847, 0.8099], ["O", 0.3677, 0.4416, 0.0361], ["Zn", 0.7262, 0.1852, 0.889], ["Zn", 0.872, 0.6469, 0.2446], ["Zn", 0.6209, 0.9926, 0.0632], ["O", 0.6521, 0.0185, 0.5536], ["B", 0.0168, 0.4225, 0.1173], ["Zn", 0.7754, 0.0609, 0.66], ["O", 0.0893, 0.1437, 0.0756], ["Zn", 0.0009, 0.4402, 0.8859], ["Zn", 0.514, 0.5309, 0.9549], ["O", 0.2111, 0.6116, 0.4079], ["O", 0.7188, 0.6925, 0.2975], ["O", 0.4351, 0.7908, 0.646]]}, "run_times": ["r²SCAN and HSE06 on the channel's crystal in our DFT code (8 atoms): 8 s on 16 vCPUs (Intel Xeon).", "melt, quench and vibrations of the glass with PET-MAD, 6 runs (138 atoms): 1,757 to 4,021 s each on 4 vCPUs (AMD EPYC, Intel Xeon).", "r²SCAN relaxation of the glass in our DFT code, 6 runs (138 atoms): 434 to 750 s each on 16 vCPUs (Intel Xeon).", "levels of the glass in our DFT code, once with HSE06 and twice with dielectric-dependent PBE0, 6 runs (138 atoms): 511 to 1,264 s each on 16 vCPUs (Intel Xeon).", "melt and quench of the insulator on the channel with PET-MAD, 10 runs (302 atoms): 878 to 2,136 s each on 16 vCPUs (AMD EPYC, Intel Xeon).", "r²SCAN relaxation of the stack in our DFT code, 10 runs (398 atoms): 203 to 544 s each on 16 vCPUs (Intel Xeon)."]}